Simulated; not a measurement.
{"formula": "Ni2Sb3Te", "space_group": "Pm", "property": "Bader charges", "method": {"name": "r²SCAN, with Bader's analysis of the density", "program": "our DFT code", "known_error": "In our tests on over 100 crystals, our DFT code's and VASP's mean charges of an element differed by 0.01 e in the median, and by about 0.3 e at most, in perchlorates, where our DFT code's match a calculation with all the electrons."}, "notes": ["Sites are numbered by element in the order of the structure's list, and are given only where an element's atoms differ by 0.05 e or more.", "A Bader charge is not an oxidation state: in a salt it's usually smaller, and in an alloy it also counts how the atoms share the space.", "Our own script averages the atoms' charges, and gives any maximum of the density on a bond between two like atoms of a non-metal or metalloid to those atoms.", "Electrons between the atoms, as in an electride, count as an atom's unless the density has a maximum there.", "The values leave out spin–orbit coupling."], "values": {"mean_charges_e": {"Ni": -0.19, "Sb": 0.18, "Te": -0.16}, "charges_of_unlike_sites_e": {"Ni1": -0.15, "Ni2": -0.22, "Sb1": 0.11, "Sb2": 0.14, "Sb3": 0.28}, "mean_basin_volumes_Å3": {"Ni": 13.8, "Sb": 24.9, "Te": 27.0}}, "structure": {"cell": {"a": 5.267, "b": 3.908, "c": 6.283, "beta": 90.09}, "sites": [["Ni", "1a", 0, 0, 0], ["Ni", "1b", 0.5004, 0.5, 0.4998], ["Sb", "1a", 0.2212, 0, 0.6369], ["Sb", "1a", 0.7804, 0, 0.3649], ["Sb", "1b", 0.7269, 0.5, 0.8564], ["Te", "1b", 0.2822, 0.5, 0.1372]], "relaxed_in": "r²SCAN", "starting_structure": "a calculated one from the Open Quantum Materials Database"}, "ground_state": {"method": "r²SCAN", "program": "our DFT code", "energy_above_hull_meV_per_atom": 13, "magnetic_order": "none"}, "run_times": {"this_property": ["Our DFT code, r²SCAN single point with Bader charges (6 atoms, 672 k-points): 58 s on 4 vCPUs (AMD EPYC)."]}}